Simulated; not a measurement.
{"formula": "La2Zr2O7", "space_group": "Fd-3m", "property": "a calculation that gave no result", "of": {"calculation": "a search for hops in a learned potential", "settings": {"ion": "La", "by": "interstitial"}}, "method": {"name": "a search for hops in a learned potential, for the crystal as relaxed in r²SCAN", "program": "UPET 0.3.1, and the DFT code"}, "notes": ["The remaining notes are on the crystal's structure and ground state.", "The gap in r²SCAN is typically 20 to 30% too narrow, by our tests."], "caution": "The crystal's structure or ground state is in some doubt; see the notes after the results.", "structure": {"origin_choice": 2, "cell": {"a": 10.814}, "sites": [["La", "16c", 0, 0, 0], ["Zr", "16d", 0.5, 0.5, 0.5], ["O", "8a", 0.125, 0.125, 0.125], ["O", "48f", 0.4184, 0.125, 0.125]], "relaxed_in": "r²SCAN", "starting_structure": "a measured one from the Crystallography Open Database"}, "ground_state": {"method": "r²SCAN", "program": "dft", "energy_above_hull_meV_per_atom": 0, "magnetic_order": "none"}, "notes_on_the_results": {"notes": ["No barrier is given for interstitial La, since the search in the learned potential failed to reach the saddle of a hop that may decide the barrier, and a second search, in PET-OMat, gave no sound path either. So DFT had no sound path to calculate. The search ran in the learned potential PET-MAD, in a supercell of 88 atoms that repeats every 10.8 Å, with the crystal's lattice held. The interstitial and its saddles were then relaxed again in a cell of 176 atoms (15.3 Å), whose energies are given. The potential has no notion of charge. The interstitial can rest in several forms. The lowest turned up only along one of the paths, and is at (0.05, 0.05, 0.55), with 3 O at 2.29 Å, 6 more O at 2.69 to 2.77 Å and 4 Zr at 2.99 to 3.22 Å (1 atom of Zr has moved 2.0 Å). Form A, which is 0.16 eV lower, is at (0.01, 0.01, 0.24), with 7 O at 2.33 to 2.52 Å and 3 Zr at 3.07 Å. Those heights are against the first, which is the lowest in the cell of 88 atoms, but not in a larger one. Energies are counted from the interstitial's lowest form. The lowest hop is one of 3.82 Å along ⟨110⟩, with its saddle at 1.72 eV (2.52 in the smaller cell). Of 7 candidate hops, 1 was followed to a saddle. As the potential relaxes them, without DFT, the hops that it followed to a saddle cross the crystal in all three directions at 1.72 eV, which fails a check and may be far off. That figure doesn't count as a value. Halfway along, and roughly relaxed by the potential in the smaller cell, one hop whose saddle wasn't reached lies at 0.90 eV. The search broke down there, so that is no result. Its band had its highest image at 43.49 eV when given up, which is no result either. The search was then repeated with PET-OMat as the potential. As the potential relaxes them, without DFT, the hops that it followed to a saddle cross the crystal in the (1 1 −1) plane at 1.81 eV, which is at best an upper limit. That figure doesn't count as a value. As the potential relaxes it, a form of the interstitial has equivalent places 0.7 Å apart, which the search counts as one. No saddle was sought for the step between them, so if the path needs that step, the barrier may be higher. Halfway along, and roughly relaxed by the potential in the smaller cell, one hop whose saddle wasn't reached lies at 1.95 eV. The search broke down there, so that is no result. Every barrier, place, length and energy here, but the perfect crystal's, comes from structures that the learned potential relaxed and DFT didn't. Fixed settings of the search for hops, unless a run says otherwise: BFGS relaxes the defect's forms to 0.015 eV/Å or for 150 steps, whichever comes first. A band starts with 5 to 9 images between its ends, and has springs of 1 eV/Å² and the improved tangent. FIRE moves it to 0.3 eV/Å or for 25 steps, and then, with its top image climbing and looser limits for the others, to 0.04 eV/Å or for 80 steps. A band that passes a resting place is split there. A top image that hasn't settled is then moved on its own, by BFGS. A hop is given up if its ends relax to other places, if over 0.12 eV/Å is left on its top image, or if an atom jumps over 2.2 Å between images. In a larger cell BFGS relaxes each form and saddle to 0.01 eV/Å or for 110 steps, with a saddle kept from moving along its band. Any band still running 120 minutes into the search is stopped, and so is any relaxation at 180 minutes. Within one search, any second potential only recalculates the energies, with no atom moved, and its figures aren't given here.", "The remaining notes are on the crystal's structure and ground state.", "Learned potentials relaxed some other structures of this formula and put them higher, and DFT didn't calculate them, so one may still be lower."]}, "run_times": {"this_calculation": ["The learned potential PET-MAD, relaxations and nudged elastic bands for an interstitial's hops (89 atoms, at least 1 path, minima and saddles relaxed again with 177 atoms): 1.7 h on 16 vCPUs (AMD EPYC).", "The learned potential PET-OMat, relaxations and nudged elastic bands for an interstitial's hops (89 atoms, at least 4 paths, minima and saddles relaxed again with 177 atoms): 65 min on 16 vCPUs (Intel Xeon).", "Together these used 45 vCPU-hours."]}}